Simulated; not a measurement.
{"fragment": "IrF6", "formula": "IrF6", "face": "IrSi(011)", "about": "Part of a network of reactions for the thermal atomic layer deposition of IrSi on itself. The slab was cut from the crystal at rev-vdW-DF2's lattice (a = 5.556, b = 3.295, c = 6.265 Å), and is 7.4 Å thick, with its lowest 50% of atoms held and Si outermost. In rev-vdW-DF2 it had the lowest surface energy, by only 1 to 3%, of 38 endings of 9 low-index faces that aren't polar, each in its smallest cell, at chemical potentials midway between those of the film's equilibria with its two neighbouring solids. In rev-vdW-DF2's tests of this slab with Cl, CO and an adatom, a finer k-mesh than the energies' moved an energy of adsorption by up to 0.03 eV (1.6%), and more held layers by 0.07 eV (4.1%), where the percentages are of those energies' mean size.", "method": "Plane-wave PAW DFT. rev-vdW-DF2 made the structures and vibrations, from starts that learned potentials proposed, and r²SCAN+rVV10, optB88-vdW and RPBE are single points on those structures. optB88-vdW is close kin to rev-vdW-DF2, so their agreement shows little, and RPBE has no dispersion, so it binds large fragments too weakly. A star marks what is adsorbed. Each fragment is alone in its cell on a clean face, where a film that grows is crowded and rough. Energies are electronic, with no zero-point energy unless they say so. The slab is Ir48Si48, with its lowest 48 atoms held, in a cell of 1.57 nm² by 25 Å, with a dipole correction. Its k-mesh is 2×2 shifted for structures and 2×2 shifted for energies, which are extrapolated from a Gaussian smearing of 0.2 eV. Each energy had a search for lower electronic states. rev-vdW-DF2's also tested for a magnet, and the other methods have spin only where it found one. Free molecules and solids were relaxed in rev-vdW-DF2 too, in cells and meshes of their own, and each method has one cutoff for them and the slab. Atoms count as bonded within 1.22 times the sum of their covalent radii plus 0.1 Å, and hollows of different stacking aren't told apart. Wavenumbers are with the slab held still, so by the reduced mass the stretch of a bond to one of its atoms is too low, by up to about half where that atom is much the lighter.", "search": "The learned potential PET-MAD relaxed 112 starts, which were made by bringing the free molecule down onto the face, so a form that lies behind a barrier isn't among them. It then tried 96 changes to the lowest. Another learned potential relaxed 144 more starts. DFT relaxed 4 of the proposed structures. Its metal stayed off the slab. ", "known_errors": ["Against 9 binding energies of H, O and small molecules on Ru, Rh and Ir, derived from measurements, the mean absolute error was 0.33 eV (29% of the mean size) in rev-vdW-DF2, 0.49 (43%) in r²SCAN+rVV10, 0.33 (29%) in optB88-vdW and 0.29 (25%) in RPBE. In rev-vdW-DF2, all of them were too strong. RPBE's error is mostly that of NH₃ and two alkanes, which it binds too weakly or not at all. In rev-vdW-DF2, 7 differences between them of over 0.2 eV (0.61 on average) were 25% off, and 100% had the right sign. So rev-vdW-DF2 missed our pass mark (0.2 eV and 25%, with differences under 50% off and 85% right in sign). Trends between faces are barely tested. No measured case had a halogen, a precursor or a large ligand, or was on Mo or a compound.", "In all 26 whole reactions that were checked against tabulated enthalpies (of metal halides, carbonyls and RuO₄), all four methods put the way from the gaseous precursor to the film too far uphill, by a mean 1.6 to 1.9 eV a molecule (47% to 57% of the mean size). Their spread doesn't show this error, and how it's shared among the steps is unknown.", "A random 75 early fragments were searched again, about three times as hard and from another seed. In rev-vdW-DF2 that found a state over 0.1 eV lower (3% of a mean formation energy) in 6 of them, by at most 0.8 eV. The larger ones among them had had about 50 to 65 starts on PET-MAD, where later ones have 112."], "first_starts_that_became_something_else_on_PET-MAD": {"IrF5* + F*": 8, "IrF4* + 2 F*": 6, "IrF3* + 3 F*": 3, "IrF2* + 4 F*": 3, "others": 1}, "adsorption_energy_eV": {"reaction": "IrF6(g) → IrF6*", "unpaired_electrons_in_the_gas": 3, "rev-vdW-DF2": -4.36, "r²SCAN+rVV10": -4.87, "optB88-vdW": -4.59, "RPBE": -3.42, "range": "1.45 eV, 34% of their mean size (0.51 eV without RPBE)", "signs": "agree"}, "formation_energy_eV": {"reaction": "Ir(solid) + 6 HF(g) → IrF6* + 3 H2(g)", "rev-vdW-DF2": 1.63, "r²SCAN+rVV10": 1.03, "optB88-vdW": 1.0, "RPBE": 2.54, "range": "1.54 eV, 99% of their mean size (0.63 eV without RPBE)", "signs": "agree"}, "desorption": {"about": "Whole, by detailed balance with an ideal gas, assuming that every collision sticks with no barrier, on 15 sites a nm². It may react sooner. The adsorbate's atoms vibrate harmonically on a rigid slab, with imaginary modes and those under 50 cm⁻¹ raised to that, which understates the entropy of what is loosely bound.", "°C": [200, 300, 400], "rev-vdW-DF2_zero_point_change_on_adsorbing_eV": -0.02, "free_energy_of_adsorption_at_10_Pa_eV": {"rev-vdW-DF2": [-3.15, -2.91, -2.67], "r²SCAN+rVV10": [-3.66, -3.42, -3.18], "optB88-vdW": [-3.38, -3.14, -2.9], "RPBE": [-2.21, -1.97, -1.73]}, "log10_rate_constant_per_s": {"rev-vdW-DF2": [-29.9, -22.0, -16.4], "r²SCAN+rVV10": [-35.3, -26.4, -20.2], "optB88-vdW": [-32.4, -24.0, -18.2], "RPBE": [-19.9, -13.7, -9.4], "range": [15.4, 12.7, 10.8], "range_without_RPBE": [5.4, 4.4, 3.8]}}, "in_rev-vdW-DF2": {"bonded": "F to 1 Si (×2)", "bonds_to_the_slab_Å": {"F2–Si(s)": [1.7], "F4–Si(s)": [1.69]}, "own_bonds_Å": {"Ir1–F2": 2.19, "Ir1–F3": 1.89, "Ir1–F4": 2.2, "Ir1–F5": 1.9, "Ir1–F6": 1.98, "Ir1–F7": 1.89}, "bader_charge_e": -1.84, "bader_charges_e": {"Ir1": 1.92, "F2": -0.81, "F3": -0.51, "F4": -0.81, "F5": -0.52, "F6": -0.61, "F7": -0.5}, "work_function_eV": {"clean": 4.95, "with_it": 6.41}, "moment_of_the_cell_μB": 0.89, "largest_move_of_a_slab_atom_Å": 0.16, "wavenumbers_cm-1": "27 48 65 75 102 114 166 172 186 198 199 211 253 292 299 469 493 500 598 620 632", "poses_and_their_eV_above_it_on_the_structures_mesh": [["F to 1 Si (×2)", 0.0], ["F to 1 Si (×2)", 0.16]], "structure_Å": "Ir1 0.00 0.00 2.86; F2 -1.89 -0.43 1.83; F3 -0.51 -1.56 3.79; F4 0.67 1.82 1.83; F5 -0.98 1.16 3.98; F6 0.94 -1.17 1.56; F7 1.63 0.28 3.76; Si(s) -1.91 -0.58 0.14; Si(s) 0.59 1.97 0.14"}, "run_times": ["a search for a fragment's poses with the learned potential PET-MAD (103 atoms): 620 s on 16 vCPUs (AMD EPYC).", "relaxations with a learned potential, and not DFT (103 atoms): 20 s on one shared H100.", "rev-vdW-DF2 relaxation of a slab, 5 runs (96 to 103 atoms): 55 to 1,166 s each on 16 vCPUs (AMD EPYC, Intel Xeon).", "rev-vdW-DF2 single point on a slab, with a search for lower electronic states, 3 runs (96 to 103 atoms): 29 to 1,087 s each on 16 vCPUs (AMD EPYC, Intel Xeon).", "r²SCAN+rVV10 single point on a slab, with a search for lower electronic states, 2 runs (96 to 103 atoms): 116 to 1,870 s each on 16 vCPUs (AMD EPYC).", "optB88-vdW single point on a slab, with a search for lower electronic states, 2 runs (96 to 103 atoms): 31 to 766 s each on 16 vCPUs (AMD EPYC, Intel Xeon).", "RPBE single point on a slab, with a search for lower electronic states, 2 runs (96 to 103 atoms): 21 to 246 s each on 16 vCPUs (AMD EPYC).", "rev-vdW-DF2 force constants of an adsorbate by finite differences in the DFT code, 2 runs (103 atoms): 678 to 2,298 s each on 16 vCPUs (AMD EPYC, Intel Xeon)."]}